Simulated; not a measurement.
{"material": "amorphous SiO₂/largely crystalline HfO₂ with an oxide layer of Sc, at 3.6×10¹⁴ cations/cm²", "family": "thinner and thicker dipole layers between amorphous silica and largely crystalline hafnia", "design": {"dopant": "Sc", "codopant": null, "share": 50, "cations": 4}, "added_cations_1e14_per_cm2": {"Sc": 3.63}, "method": "Learned potentials made this structure. NEP89 quenched the two films, and PET-MAD relaxed them, and then, with every mass set to 25 u, melted the middle of the stack at 5000 K, held it at 3200 K for 4.5 ps, cooled it to 1400 K in 9 ps and then to 100 K, and relaxed it. r²SCAN at 500 eV (PAW, Γ point, dipole correction) then relaxed it for up to 12 steps, towards 0.12 eV/Å. Atoms tagged 0 stayed where the potentials put them, and those tagged 2 moved as one body. The undoped stacks' and crystalline oxides' values were calculated beforehand in the DFT code, with the same PAW files. A threshold shift is the vacuum step of a blank, which is the same stack with a layer of HfO₂, less this stack's. The blank's layer has as many cations as this one. What HSE06 adds to the blank is taken from a blank with eight. No cell was tested for whether bonds still join the silica to the hafnia.", "check_against_measurements": "At this dose the method failed its check. With La, Al and Y, mean shifts from the blank were 0.165 V off, where predicting no shift gives 0.166, though the three came out in the measured order. From the stack with no layer, which wasn't the check's zero, they were 0.05 V off. The measured values were interpolated or scaled from other doses, and the other elements and quantities are unchecked at this one. Measured with Sc alone, in other stacks: −0.05 V for a whole film of its oxide, with fixed charge taken out (Adachi et al., ECS Transactions 11(4), 157, 2007).", "limits": "There is no silicon channel, gate metal or fixed charge, and the layer was put at the interface by hand. The potentials have no explicit long-range electrostatics. PET-MAD's energies favour large dipoles more than r²SCAN's do, so it probably exaggerates differences between layers. The slab's free faces can set its gap. The melt's height is fixed by an assumed volume for each oxide, which the added thickness mostly repeats.", "note": "This is one small glass. Its step scatters from glass to glass by 0.6 to 1.2 V, depending on the layer, so only the mean of many is a prediction. A state's shares are as the DFT code divides it among the atoms, and another division would give other shares.", "zero_of_the_shifts": "The blank only adds HfO₂ to HfO₂, which should shift nothing, yet its vacuum step lies 0.21 ± 0.05 V from that of the stack with no layer, for an unknown cause. So the zero of these shifts is unsure by about that much, and those from the blank were mostly more negative than the measured ones. This layer's mean shift is negative from the blank and positive from the stack with no layer, so the calculation doesn't show which way it moves a threshold.", "threshold_shift_of_all_cells_V": {"mean": -0.007, "standard_error": 0.067, "cells": 128, "mean_from_the_stack_with_no_layer": 0.206}, "r2SCAN": {"vacuum_step_hafnia_less_silica_eV": -1.56, "slab_gap_eV": 4.271, "highest_filled_state_shares": {"O": 0.95, "Si": 0.02, "Hf": 0.01, "Sc": 0.01}, "lowest_empty_state_shares": {"O": 0.4, "Si": 0.0, "Hf": 0.51, "Sc": 0.08}, "threshold_shift_V": 0.643, "largest_force_left_eV_per_angstrom": 0.375, "dopants": {"Sc": {"effective_coordination_number": 4.85, "oxygen_bond_angstrom": 2.083, "share_of_its_oxygens_on_Si": 0.29, "share_of_its_oxygens_on_Hf": 0.82}}, "Si_O_Si_bridges": 45, "oxygens_on_one_Si": 6, "O_O_bonds": 0}, "structure_from_the_learned_potentials": {"cell_angstrom": [10.5, 10.5, 28.0], "elements": "O Si O O O O O O Si Si O O O Si O O O Si O O Si O O O Si Si O Si Si Si Si O O O O O O Si Si O Si O Si O O O O O Si Si O O O Si O O O Si O O Si O Si O O Si Si O O O O O Hf O O O Hf O O O O O O O O O Hf O Hf O O O O O O O Hf O O O O O Hf O Hf O O O Hf O Hf Hf Hf O O O Hf O Hf Hf O O O Hf Hf O Hf O Hf O O Hf O O O Hf O Hf Hf Hf O Hf O O Sc Sc O O O O Sc O Sc O", "tags": "1100001100011111010100011011000110001000100101011100010010010101011010002121112222112222121221221112211112122222121211112112212221221111121221111111111111", "positions_angstrom": [[0.437, 3.906, 12.517], [0.875, 0.99, 9.56], [7.84, 9.416, 5.963], [8.157, 5.403, 7.752], [1.144, 0.239, 6.21], [3.814, 4.537, 5.95], [6.94, 8.769, 10.748], [6.761, 0.777, 10.0], [5.002, 1.686, 6.485], [2.759, 5.348, 6.913], [5.724, 2.92, 5.74], [4.088, 9.832, 14.771], [6.472, 0.355, 15.248], [5.401, 0.074, 14.043], [6.334, 6.752, 12.384], [3.779, 6.686, 12.755], [7.448, 3.324, 9.261], [0.178, 4.915, 11.112], [1.737, 1.59, 8.332], [4.506, 9.671, 10.043], [8.158, 5.497, 6.125], [0.932, 2.723, 6.012], [3.029, 6.828, 6.332], [9.349, 4.793, 10.202], [0.795, 7.928, 11.313], [9.995, 9.21, 9.015], [10.067, 8.595, 10.487], [1.561, 3.064, 11.526], [6.322, 9.556, 6.529], [4.019, 7.942, 6.947], [8.679, 4.283, 8.803], [5.046, 5.706, 10.384], [0.361, 6.408, 11.527], [1.177, 5.092, 6.812], [6.14, 9.698, 8.147], [0.122, 8.522, 5.967], [0.601, 1.961, 10.827], [4.744, 5.787, 8.809], [5.435, 4.437, 6.194], [9.903, 0.354, 9.065], [4.987, 5.875, 12.054], [5.652, 0.36, 5.869], [0.051, 3.935, 6.59], [5.023, 4.289, 12.606], [9.838, 3.474, 7.984], [5.187, 2.642, 10.629], [8.956, 8.503, 8.003], [1.96, 0.012, 10.206], [3.086, 9.538, 10.785], [6.225, 2.209, 9.44], [4.578, 7.365, 8.384], [5.369, 8.294, 6.115], [9.338, 4.465, 5.636], [6.992, 8.256, 12.354], [8.583, 6.984, 5.725], [2.973, 9.179, 6.856], [1.527, 4.289, 10.437], [1.333, 9.26, 6.814], [5.412, 1.902, 8.031], [3.316, 9.853, 12.323], [9.041, 8.372, 6.381], [8.43, 8.088, 13.113], [1.845, 1.586, 6.712], [0.869, 8.486, 12.824], [5.596, 4.886, 7.756], [4.646, 2.746, 12.172], [6.107, 9.794, 9.774], [3.397, 1.702, 6.303], [2.288, 8.079, 10.682], [3.217, 5.222, 8.496], [0.969, 8.95, 8.37], [6.674, 5.241, 5.495], [6.428, 7.902, 22.078], [3.726, 1.048, 16.829], [10.384, 6.163, 22.452], [2.979, 2.652, 12.116], [10.06, 8.014, 14.353], [9.581, 9.637, 18.836], [2.326, 9.659, 22.499], [5.131, 9.651, 22.448], [2.644, 4.404, 20.675], [10.425, 4.415, 20.488], [6.487, 9.934, 18.066], [6.422, 2.481, 18.089], [2.326, 6.154, 22.493], [7.9, 0.905, 20.687], [6.426, 0.902, 22.075], [7.572, 9.656, 22.505], [5.441, 4.401, 18.258], [10.431, 0.906, 20.491], [1.762, 8.208, 17.679], [10.376, 2.667, 22.442], [2.65, 0.904, 20.684], [1.447, 4.728, 16.583], [5.181, 7.896, 20.49], [7.903, 7.909, 20.694], [2.864, 9.558, 16.526], [6.851, 7.897, 16.641], [3.951, 2.712, 18.82], [5.174, 4.401, 20.482], [2.32, 2.658, 22.494], [6.067, 9.397, 13.102], [5.126, 0.923, 18.363], [9.527, 7.711, 16.527], [2.699, 2.816, 16.962], [10.433, 7.92, 20.499], [3.981, 6.139, 18.858], [7.897, 4.41, 20.682], [3.764, 6.153, 20.965], [7.567, 2.656, 22.493], [9.015, 6.159, 20.978], [1.176, 4.408, 22.072], [5.491, 8.034, 18.215], [5.18, 0.898, 20.487], [1.229, 6.079, 18.727], [5.129, 6.147, 22.444], [10.445, 7.824, 18.335], [6.818, 4.54, 16.708], [2.728, 6.303, 17.381], [0.139, 4.219, 15.011], [5.125, 2.654, 22.441], [1.431, 2.485, 15.264], [1.063, 0.34, 16.935], [1.182, 7.909, 22.082], [1.177, 0.908, 22.076], [9.405, 9.917, 14.84], [3.766, 9.655, 20.97], [7.572, 6.152, 22.503], [9.01, 2.659, 20.968], [9.204, 6.15, 18.805], [10.382, 9.667, 22.463], [3.761, 2.655, 20.964], [1.692, 8.688, 15.133], [6.445, 6.226, 18.555], [3.994, 9.64, 18.743], [0.096, 4.467, 18.377], [1.208, 2.681, 18.301], [6.422, 4.403, 22.07], [10.348, 1.009, 18.444], [9.019, 9.659, 20.982], [2.651, 7.907, 20.687], [10.341, 1.028, 15.379], [9.209, 2.749, 18.799], [3.92, 4.468, 16.878], [7.663, 9.714, 16.334], [7.895, 6.227, 17.12], [4.058, 7.795, 16.751], [9.278, 2.685, 14.962], [9.416, 4.519, 16.714], [8.987, 0.993, 16.909], [8.019, 2.945, 16.867], [5.121, 1.516, 13.179], [2.992, 8.401, 13.526], [10.323, 6.03, 14.4]]}, "structure_after_r2SCAN": {"cell_angstrom": [10.5, 10.5, 28.0], "elements": "O Si O O O O O O Si Si O O O Si O O O Si O O Si O O O Si Si O Si Si Si Si O O O O O O Si Si O Si O Si O O O O O Si Si O O O Si O O O Si O O Si O Si O O Si Si O O O O O Hf O O O Hf O O O O O O O O O Hf O Hf O O O O O O O Hf O O O O O Hf O Hf O O O Hf O Hf Hf Hf O O O Hf O Hf Hf O O O Hf Hf O Hf O Hf O O Hf O O O Hf O Hf Hf Hf O Hf O O Sc Sc O O O O Sc O Sc O", "tags": "1100001100011111010100011011000110001000100101011100010010010101011010002121112222112222121221221112211112122222121211112112212221221111121221111111111111", "positions_angstrom": [[0.425, 4.079, 12.322], [0.834, 1.026, 9.553], [7.84, 9.416, 5.963], [8.157, 5.403, 7.752], [1.144, 0.239, 6.21], [3.814, 4.537, 5.95], [6.712, 8.836, 10.726], [6.731, 0.843, 10.018], [5.002, 1.686, 6.485], [2.759, 5.348, 6.913], [5.724, 2.92, 5.74], [3.859, 10.106, 14.579], [6.211, 0.704, 15.177], [5.234, 0.275, 13.93], [6.168, 6.904, 12.445], [3.625, 6.643, 12.676], [7.448, 3.324, 9.261], [0.199, 5.049, 10.925], [1.737, 1.59, 8.332], [4.395, 9.943, 9.815], [8.158, 5.497, 6.125], [0.932, 2.723, 6.012], [3.029, 6.828, 6.332], [9.302, 4.931, 10.152], [0.906, 8.032, 11.187], [9.995, 9.21, 9.015], [10.07, 8.628, 10.485], [1.504, 3.161, 11.36], [6.322, 9.556, 6.529], [4.019, 7.942, 6.947], [8.679, 4.283, 8.803], [5.056, 5.746, 10.38], [0.559, 6.497, 11.329], [1.177, 5.092, 6.812], [6.14, 9.698, 8.147], [0.122, 8.522, 5.967], [0.506, 2.032, 10.789], [4.744, 5.787, 8.809], [5.435, 4.437, 6.194], [9.903, 0.354, 9.065], [4.917, 5.936, 12.028], [5.652, 0.36, 5.869], [0.051, 3.935, 6.59], [4.995, 4.366, 12.578], [9.838, 3.474, 7.984], [5.138, 2.778, 10.523], [8.956, 8.503, 8.003], [1.862, 0.081, 10.321], [3.093, 9.615, 10.68], [6.206, 2.257, 9.416], [4.578, 7.365, 8.384], [5.369, 8.294, 6.115], [9.338, 4.465, 5.636], [6.836, 8.399, 12.318], [8.583, 6.984, 5.725], [2.973, 9.179, 6.856], [1.449, 4.301, 10.196], [1.333, 9.26, 6.814], [5.412, 1.902, 8.031], [3.49, 9.764, 12.194], [9.041, 8.372, 6.381], [8.324, 8.266, 12.892], [1.845, 1.586, 6.712], [0.984, 8.641, 12.678], [5.596, 4.886, 7.756], [4.579, 2.879, 12.043], [6.015, 9.906, 9.731], [3.397, 1.702, 6.303], [2.361, 8.15, 10.482], [3.217, 5.222, 8.496], [0.969, 8.95, 8.37], [6.674, 5.241, 5.495], [6.146, 8.339, 21.512], [3.486, 1.489, 16.333], [10.102, 6.6, 21.886], [2.924, 2.79, 11.952], [9.963, 8.237, 14.056], [9.23, 10.059, 18.229], [2.044, 10.096, 21.933], [4.849, 10.088, 21.882], [2.362, 4.841, 20.109], [10.143, 4.852, 19.922], [6.284, 10.288, 17.76], [6.196, 2.927, 17.548], [2.044, 6.59, 21.927], [7.618, 1.342, 20.122], [6.144, 1.339, 21.509], [7.29, 10.092, 21.939], [5.146, 4.845, 17.7], [10.149, 1.343, 19.926], [1.555, 8.761, 17.504], [10.094, 3.103, 21.876], [2.368, 1.341, 20.118], [1.183, 5.096, 16.032], [4.899, 8.333, 19.924], [7.621, 8.346, 20.128], [2.664, 9.97, 16.302], [6.672, 8.298, 16.224], [3.717, 3.152, 18.258], [4.892, 4.838, 19.916], [2.038, 3.095, 21.928], [6.024, 9.559, 13.152], [4.968, 1.368, 17.774], [9.316, 8.068, 16.047], [2.466, 3.26, 16.416], [10.151, 8.357, 19.933], [3.705, 6.586, 18.285], [7.615, 4.847, 20.116], [3.482, 6.59, 20.399], [7.285, 3.092, 21.928], [8.733, 6.596, 20.412], [0.894, 4.844, 21.506], [5.281, 8.375, 17.763], [4.898, 1.335, 19.921], [0.956, 6.499, 18.097], [4.847, 6.584, 21.878], [10.216, 8.237, 17.853], [6.526, 4.958, 16.14], [2.422, 6.789, 16.736], [-0.099, 4.536, 14.499], [4.843, 3.091, 21.875], [1.211, 2.816, 14.755], [0.821, 0.665, 16.369], [0.9, 8.346, 21.516], [0.895, 1.345, 21.51], [9.397, 10.215, 14.347], [3.484, 10.092, 20.404], [7.29, 6.589, 21.937], [8.728, 3.096, 20.402], [8.95, 6.556, 18.27], [10.1, 10.104, 21.897], [3.479, 3.092, 20.398], [1.702, 8.222, 15.069], [6.228, 6.582, 18.064], [3.737, 10.112, 18.167], [-0.171, 4.86, 17.822], [0.96, 3.076, 17.74], [6.14, 4.84, 21.504], [10.114, 1.433, 17.881], [8.737, 10.096, 20.416], [2.369, 8.344, 20.121], [10.11, 1.425, 14.808], [8.964, 3.151, 18.259], [3.649, 4.928, 16.309], [7.568, 10.064, 16.151], [7.653, 6.577, 16.593], [3.907, 8.2, 16.324], [9.003, 3.048, 14.388], [9.126, 4.882, 16.187], [8.78, 1.434, 16.351], [7.722, 3.342, 16.235], [5.02, 1.652, 13.018], [3.018, 8.377, 13.481], [9.99, 6.277, 13.849]]}, "run_times": ["melt and quench of 2 cells with the learned potential PET-MAD, 64 runs (154 atoms): 1,883 to 4,346 s each on 4 vCPUs (AMD EPYC, Intel Xeon).", "r²SCAN relaxation, 128 runs (154 atoms): 101 to 874 s each on 16 vCPUs (AMD EPYC, Intel Xeon).", "HSE06 single point, 4 runs (154 atoms): 328 to 434 s each on 16 vCPUs (AMD EPYC)."]}